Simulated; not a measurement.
{"formula": "USiSe", "space_group": "I4/mmm", "property": "orbital make-up of the electronic states", "method": {"name": "r²SCAN, with Löwdin's projections of the states", "program": "our DFT code", "known_error": "In our tests on 61 crystals, our DFT code and VASP agreed within 0.05 eV on a centre and 1 point on a share nine times in ten, but another choice of orbitals often changes a share by 10 to 60% of itself, and typically moves a centre by 0.1 eV, or by 0.3 for an early metal's d and 0.7 for a metal's p."}, "notes": ["Our DFT code projects the states on free atoms' orbitals, made orthogonal by Löwdin's method, and our own script averages over energy, so counts and shares are approximate.", "A shell's centre is the mean energy of the middle 80% of its filled states, over all its element's atoms, and its marks are the means around their 10% and 90% points. Its count includes its share of the bonds, so a formally empty shell has one too.", "Energies are from the Fermi level, and states are counted down to −12 eV, or −17 for U 6d, Si 3p and Se 4p. A shell may have gaps between its marks, so its centre is a mean and needn't be a level. Weight in a distant band can pull a mark far out, and the centre too.", "In reality the 5f states of U are much changed by spin–orbit coupling and by correlation, which are left out, so their figures are only a rough guide.", "Densities of states are of both spins, and are converged to about 5%, except beside narrow peaks and in dips. Those at the Fermi level are averaged over about 0.1 eV, so beside a steep edge they take in its tail.", "The rest of the states lies in shells that aren't named, such as most elements' outer s, or in no orbital, as between the atoms. Most metals' empty p shells aren't projected on, so their neighbours' counts and shares take in part of that weight.", "The d shell of U is wide enough to take in part of the neighbours' states, so its weight in the filled states and at the Fermi level can be too high.", "These states are calculated without spin–orbit coupling, which would split Se 4p.", "The remaining notes are on the crystal's structure and ground state.", "A partly filled 5f shell has several states in r²SCAN, and a calculation can end in one that is up to 0.1 eV per atom above the lowest, with another gap and another ranking of the magnetic orders. In our tests, r²SCAN's volumes for metals with moments on uranium ran from 4% too small to 7% too large.", "DFT can miss strong correlation in the 5f bands of uranium, so the real states at the Fermi level may be quite different.", "r²SCAN can give a metal moments that are too large, or that the real one lacks, and can choose the wrong order."], "caution": "The crystal's structure or ground state is in some doubt; see the notes after the results.", "structure": {"cell": {"a": 3.868, "c": 17.434}, "sites": [["U", "4e", 0, 0, 0.1293], ["Si", "4c", 0, 0.5, 0], ["Se", "4e", 0, 0, 0.312]], "relaxed_in": "r²SCAN", "starting_structure": "a calculated one from the Materials Project"}, "values": {"filled_shells": {"U 6d": {"electrons_per_atom": 2.7, "centre_eV": null, "lower_mark_eV": null, "upper_mark_eV": -0.9}, "U 5f": {"electrons_per_atom": 2.9, "centre_eV": -0.73, "lower_mark_eV": -2.6, "upper_mark_eV": -0.2}, "Si 3p": {"electrons_per_atom": 2.5, "centre_eV": -2.44, "lower_mark_eV": null, "upper_mark_eV": -0.7}, "Se 4p": {"electrons_per_atom": 4.3, "centre_eV": -3.41, "lower_mark_eV": -5.0, "upper_mark_eV": -1.8}}, "states_at_the_fermi_level_per_eV_per_atom": 0.71, "mean_states_per_eV_per_atom_in_ranges_from_the_fermi_level": {"−1.5 to 0 eV": 1.0, "−0.3 to 0 eV": 0.8, "0 to 0.3 eV": 0.66, "0 to 1.5 eV": 1.08}, "shares_at_the_fermi_level_percent": {"U 5f": 77, "Si 3p": 9, "U 6d": 6, "Se 4p": 4, "the rest": 3}, "states_at_the_fermi_level_per_eV_per_atom_of_its_element": {"U 6d": 0.13, "U 5f": 1.64, "Si 3p": 0.2, "Se 4p": 0.09}}, "ground_state": {"method": "r²SCAN", "program": "our DFT code", "energy_above_hull_meV_per_atom": 83, "magnetic_order": "ferromagnetic", "kind_of_order_is_decided_in_this_method": false}, "notes_on_the_results": {"notes": ["Part of U 6d lies far down, among the s bands, which pull its lower mark down to −10.4 eV, and can pull its centre too, which comes out at −3.64 eV, so neither is given as a value.", "Part of Si 3p lies far down, among the s bands, which pull its lower mark down to −6.8 eV, so that isn't given as a value.", "Within 1.5 eV of the Fermi level the density of states, per eV and atom and averaged over about 0.1 eV, is highest (2.46) at the upper end of that range. Within 1.5 eV of the Fermi level it is lowest (0.43) at +0.40 eV.", "The remaining notes are on the crystal's structure and ground state.", "The ground state's moments on uranium are the spins alone, without the orbital moments that spin–orbit coupling brings. The real moments on uranium, and their order, may be quite different, and in many such metals they vanish.", "The magnetic order is undecided, since the lowest states are too close to rank with confidence."]}, "run_times": {"this_property": ["Our DFT code, r²SCAN single point with density of states (6 atoms, 10×10×10 k-mesh, 17×17×17 k-mesh for the density of states, spin-polarised): 33 s on 16 vCPUs (AMD EPYC)."]}}